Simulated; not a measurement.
{"formula": "Sm5Ir2", "space_group": "C2/c", "property": "electric field gradients and quadrupole couplings", "method": {"name": "r²SCAN", "program": "our DFT code", "known_error": "These runs use's own PAW data, which differ from the ground state's."}, "notes": ["The gradients are for atoms at rest. Vzz is the tensor's principal value of largest size. A coupling is the size of eQVzz/h, for the isotope's tabulated quadrupole moment Q (Stone, IAEA, INDC(NDS)-0833, 2021). A site's number counts its element's sites in the structure's order.", "Spin–orbit coupling is left out, which can move the gradients at and beside Ir. In our tests it moved some heavy elements' by next to nothing, and Bi's in Bi₂Se₃ by over half.", "In our tests on five metals of lanthanides with 4f in the core, each relaxed in both codes, our DFT code's and VASP's gradients at atoms other than the lanthanide and Pt differed by up to a quarter, and small ones and their asymmetries by more.", "Any hyperfine field from the 4f moments of Sm is left out.", "The remaining notes are on the crystal's structure and ground state.", "Sm is calculated as trivalent, with its 4f electrons held in the core, so their moment and levels are left out. Its PAW file is pslibrary's, regenerated with an added f projector that was set by agreement with VASP.", "The ground state's values with spin–orbit coupling are our DFT code's without it, plus the changes that VASP finds in r²SCAN, since our DFT code can't add it with our PAW files that hold 4f electrons in the core."], "values": {"sites": {"Sm1": {"Vzz_1e21_V_per_m2": null}, "Sm2": {"Vzz_1e21_V_per_m2": null}, "Sm3": {"Vzz_1e21_V_per_m2": null}, "Ir": {"Vzz_1e21_V_per_m2": 22.0, "asymmetry": 0.61, "Vzz_axis": "towards a neighbouring Sm", "isotope": "191Ir", "quadrupole_coupling_size_MHz": 435, "highest_NQR_line_MHz": 231}}}, "structure": {"cell": {"a": 16.268, "b": 6.631, "c": 7.231, "beta": 96.54}, "sites": [["Sm", "4e", 0, 0.0678, 0.25], ["Sm", "8f", 0.0923, 0.3862, 0.9168], ["Sm", "8f", 0.2183, 0.0659, 0.3185], ["Ir", "8f", 0.111, 0.2138, 0.5733]], "relaxed_in": "r²SCAN", "starting_structure": "a calculated one from the Materials Project"}, "ground_state": {"method": "r²SCAN", "program": "our DFT code", "energy_above_hull_meV_per_atom": 0, "magnetic_order_without_4f_moments": "none"}, "notes_on_the_results": {"notes": ["In 10²¹ V/m², Vzz comes out as −6.76 (asymmetry 0.06) at Sm1, −11.2 (asymmetry 0.43) at Sm2 and −13.4 (asymmetry 0.49) at Sm3. That isn't given as a value, since the 4f electrons are frozen as a round shell, which leaves out their own gradient.", "By Löwdin's projections in our DFT code, Ir's d orbitals hold 8.12 electrons, and dxy + dx²−y² − (dxz + dyz)/2 − dz² is +0.02, with z along the axis of Vzz. These counts move charge from anions to cations, so they compare only between sites with like neighbours, and to about 0.03 electron. A positive imbalance makes Vzz more positive, but uneven p orbitals, which aren't counted, often outweigh it.", "The gradient at Ir is less sure than the known error says."]}, "run_times": {"this_property": ["Our DFT code, r²SCAN single point with electric field gradients (14 atoms, 540 k-points): 5.2 min on 16 vCPUs (Intel Xeon).", "Our DFT code, r²SCAN single point with electric field gradients on a coarser k-mesh as a check (14 atoms, 240 k-points): 2.3 min on 4 vCPUs (Intel Xeon).", "Our DFT code, r²SCAN single point (14 atoms, 240 k-points): 33 s on 16 vCPUs (AMD EPYC).", "Together these used 1.7 vCPU-hours."]}}